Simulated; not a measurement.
{"formula": "La3Cu2Zn2Si4", "space_group": "Immm", "property": "magnetic moments under pressure", "method": {"name": "r²SCAN, from cells of slightly less and more volume with the shape and atoms relaxed, at 0 K", "program": "dft", "known_error": "In our tests of r²SCAN on three strongly magnetic metals, the net moment's fall with pressure was within 12% of the measured one in two of them, but three times too small in YFe₂, and in 29 crystals whose d ln m/d ln V was 1 or more, another meta-GGA found no magnetic order in half, and typically differed by a factor of two in the rest."}, "caution": "The crystal's structure or ground state is in some doubt; see the notes after the results.", "structure": {"cell": {"a": 4.208, "b": 4.301, "c": 24.225}, "sites": [["La", "2a", 0, 0, 0], ["La", "4j", 0.5, 0, 0.1534], ["Cu", "4i", 0, 0, 0.2503], ["Zn", "4j", 0.5, 0, 0.4013], ["Si", "4i", 0, 0, 0.4508], ["Si", "4j", 0.5, 0, 0.3008]], "relaxed_in": "r²SCAN", "starting_structure": "a calculated one from the Open Quantum Materials Database"}, "values": {"log_moment_slope_with_log_volume": null, "hydrostatic_bulk_modulus_GPa": 90.2}, "ground_state": {"method": "r²SCAN", "program": "dft", "energy_above_hull_meV_per_atom": 11, "magnetic_order": "ferromagnetic"}, "notes_on_the_results": {"notes": ["With 2% less and more volume (steps of 0.02 in ln V), and the shape and atoms relaxed, in the same magnetic order, the pressure changes by +1.89 and −1.72 GPa, which is a bulk modulus of 90.2 GPa. Each 1% of volume changes a by 0.31%, b by 0.41% and c by 0.28%.", "The moments are too weak for a slope, at 0.048 μB per atom. From the squeezed cell to the stretched one, the integral of the spin density's size is 0.048, 0.048 and 0.048 μB per atom.", "The remaining notes are on the crystal's structure and ground state.", "DFT often gives a metal weak moments that the real one lacks, so this one's may not be real."]}, "run_times": {"this_property": ["r²SCAN relaxation in a fixed cell, 6 runs (11 atoms, 400 k-points, spin-polarised): from 36 s (3 steps) to 47 s (4 steps) on 16 vCPUs (AMD EPYC), summing to 4.1 min."]}}